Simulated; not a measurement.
{"step": "Mo(cyclo[CCHCHCHCH])* → Mo* + cyclo[CCHCHCHCH]*", "face": "Mo(321)", "about": "Part of a network of reactions for the thermal atomic layer deposition of Mo on itself. The slab was cut from the crystal at rev-vdW-DF2's lattice (a = 3.149 Å), and is 8.2 Å thick, with its lowest 45% of atoms held. It has narrow (110) terraces, between close-packed steps. In rev-vdW-DF2's tests of this slab with Cl, CO and an adatom, a finer k-mesh than the energies' moved an energy of adsorption by up to 0.02 eV (0.9%), a wider cell (where the site was the same) by 0.010 eV (0.5%), and more held layers by 0.007 eV (0.4%), where the percentages are of those energies' mean size.", "method": "Plane-wave PAW DFT in our DFT code. rev-vdW-DF2 made the structures and vibrations, from starts that learned potentials proposed, and r²SCAN+rVV10, optB88-vdW and RPBE are single points on those structures. optB88-vdW is close kin to rev-vdW-DF2, so their agreement shows little, and RPBE has no dispersion, so it binds large fragments too weakly. A star marks what is adsorbed. Each fragment is alone in its cell on a clean face, where a film that grows is crowded and rough. Energies are electronic, with no zero-point energy unless they say so. The slab is Mo66, with its lowest 30 atoms held, in a cell of 1.11 nm² by 25 Å, with a dipole correction. Its k-mesh is 2×2 shifted for structures and 3×3 for energies, which are extrapolated from a Gaussian smearing of 0.2 eV. Each energy had a search for lower electronic states. rev-vdW-DF2's also tested for a magnet, and the other methods have spin only where it found one. Wavenumbers are with the slab held still, so by the reduced mass the stretch of a bond to one of its atoms is too low, by up to about half where that atom is much the lighter. Reactants and products are each at their lowest found, and apart, from runs that aren't among those timed here. Atoms count as bonded within 1.22 times the sum of their covalent radii plus 0.1 Å, and hollows of different stacking aren't told apart.", "search": "The learned potential PET-MAD began 32 scans, and refined the lowest, which it also tried at 24 other places. Another learned potential climbed from 32 copies of the lowest tops. DFT tried 3 of the lowest paths, and a lower one may exist. Moves between sites and conformers are taken to be faster than the step. One calculator jumped between all these structures, which is the likely cause of any warning on its trajectory's energy.", "known_errors": ["Against 15 barriers of small molecules on Ru, Rh, Ir and NiAl, derived from measurements (three are those of functionals that match molecular beams, one of them RPBE), the mean absolute error was 0.41 eV (46% of the mean size) in rev-vdW-DF2, 0.50 (55%) in r²SCAN+rVV10, 0.35 (39%) in optB88-vdW and 0.16 (18%) in RPBE. On average rev-vdW-DF2 put the 7 from the gas 0.56 eV (77%) too low, the 5 splittings on the surface 0.29 eV (31%) too low and the 3 recombinations 0.28 eV (22%) too high. In rev-vdW-DF2, 29 differences between them of over 0.2 eV (0.87 on average) were 58% off, and 86% had the right sign. So rev-vdW-DF2 missed our pass mark (0.2 eV and 25%, with differences under 50% off and 85% right in sign). RPBE met it. Trends between faces are barely tested. No measured case had a halogen, a precursor or a large ligand, or was on Mo or a silicide.", "In all 26 whole reactions that were checked against tabulated enthalpies (of metal halides, carbonyls and RuO₄), all four methods put the way from the gaseous precursor to the film too far uphill, by a mean 1.6 to 1.9 eV a molecule (47% to 57% of the mean size). Their spread doesn't show this error, and how it's shared among the steps is unknown.", "A random 162 steps were searched again on PET-MAD alone, about three times as hard and from another seed. In rev-vdW-DF2 its top was over 0.1 eV lower (about 14% of a typical barrier) in 24, and that much higher in 11. Only 10 of the lower ones were converged saddles that lead to the products, and those were at most 0.5 eV lower.", "As a test of the program alone, VASP made r²SCAN+rVV10 single points on the same structures for 1099 steps of smaller fragments without spin. Its barriers differed from our DFT code's by a mean 0.004 eV (0.6% of their mean size), and by at most 0.03."], "outcome": "The top is a saddle that was converged on DFT's forces, with a negative curvature along its mode. DFT relaxations from its two sides gave the structures before and after it. Those could stop at 0.05 eV/Å, so either may be a shelf and no true minimum.", "top_above_the_reactants_eV": {"rev-vdW-DF2": 0.52, "r²SCAN+rVV10": 0.54, "optB88-vdW": 0.36, "RPBE": 0.11, "range": "0.43 eV, 112% of their mean size (0.18 eV without RPBE)"}, "reaction_energy_eV": {"rev-vdW-DF2": 0.09, "r²SCAN+rVV10": 0.08, "optB88-vdW": -0.08, "RPBE": -0.39, "range": "0.48 eV, 300% of their mean size (0.17 eV without RPBE)", "signs": "differ"}, "rates": {"about": "By transition-state theory, at kT/h over the highest in free energy of the top and the two sides, with no tunnelling, diffusion or count of equivalent paths. Where two fragments meet, a constant is per site, and is to be multiplied by both coverages. The adsorbate's atoms vibrate harmonically on a rigid slab, with imaginary modes and those under 50 cm⁻¹ raised to that, which understates the entropy of what is loosely bound.", "°C": [200, 300, 400], "forward": {"rev-vdW-DF2_zero_point_change_to_the_top_eV": 0.1, "rev-vdW-DF2_prefactor_over_the_top_at_300_°C_per_s": "1.1e+13", "log10_rate_constant_per_s": {"rev-vdW-DF2": [6.5, 7.6, 8.4], "r²SCAN+rVV10": [6.3, 7.5, 8.3], "optB88-vdW": [8.2, 9.0, 9.6], "RPBE": [10.9, 11.3, 11.5], "range": [4.6, 3.8, 3.2], "range_without_RPBE": [1.9, 1.5, 1.3]}}, "backward": {"rev-vdW-DF2_zero_point_change_to_the_top_eV": -0.03, "rev-vdW-DF2_prefactor_over_the_top_at_300_°C_per_s": "3.2e+12", "log10_rate_constant_per_s": {"rev-vdW-DF2": [8.2, 9.0, 9.5], "r²SCAN+rVV10": [7.9, 8.7, 9.3], "optB88-vdW": [8.1, 8.9, 9.5], "RPBE": [7.5, 8.4, 9.0], "range": [0.7, 0.6, 0.5], "range_without_RPBE": [0.3, 0.3, 0.2]}}}, "in_rev-vdW-DF2": {"apart": {"Mo(cyclo[CCHCHCHCH])*": "Mo to 6 Mo; C to 3 Mo (×2); H to 1 Mo; C to 1 Mo (×2)", "Mo*": "Mo to 6 Mo", "cyclo[CCHCHCHCH]*": "C to 2 Mo; C to 1 Mo (×4)"}, "along_the_path": {"before": {"eV_against_the_top_on_the_structures_mesh": -0.04, "parting_Mo1–C2_Å": 2.35, "bonded": "Mo to 6 Mo; C to 2 Mo (×2); C to 1 Mo (×3)"}, "top": {"eV_against_the_top_on_the_structures_mesh": 0.0, "parting_Mo1–C2_Å": 2.69, "bonded": "Mo to 6 Mo; C to 2 Mo (×2); C to 1 Mo (×3)"}, "after": {"eV_against_the_top_on_the_structures_mesh": -0.39, "parting_Mo1–C2_Å": 3.81, "bonded": "Mo to 6 Mo; C to 2 Mo; C to 1 Mo (×4)"}}, "at_the_top": {"bonds_to_the_slab_Å": {"Mo1–Mo(s)": [2.37, 2.63, 2.65, 2.96, 2.99, 3.2], "C2–Mo(s)": [2.23, 2.42], "C3–Mo(s)": [2.4, 2.61], "C5–Mo(s)": [2.35], "C7–Mo(s)": [2.35], "C9–Mo(s)": [2.34]}, "own_bonds_Å": {"Mo1–C2": 2.69, "C2–C3": 1.46, "C3–C5": 1.43, "C5–C7": 1.43, "C2–C9": 1.45, "C7–C9": 1.43}, "bader_charge_e": -0.82, "bader_charges_e": {"Mo1": 0.08, "C2": -0.47, "C3": -0.2, "C5": -0.14, "C7": -0.15, "C9": -0.14}, "work_function_eV": {"clean": 4.45, "with_it": 4.17}, "d_band_centre_of_the_bonded_atoms_when_clean_eV": -0.19, "largest_move_of_a_slab_atom_Å": 0.29, "wavenumbers_cm-1": "63i 80 92 104 182 220 270 316 323 559 579 758 773 789 805 820 852 959 994 1035 1060 1133 1245 1290 1339 1373 3061 3075 3110 3137", "structure_Å": "Mo1 0.00 0.00 0.76; C2 -2.42 0.76 1.68; C3 -3.58 0.07 2.23; H4 -3.65 -1.00 2.44; C5 -4.59 1.01 2.58; H6 -5.55 0.77 3.03; C7 -4.09 2.32 2.31; H8 -4.56 3.26 2.58; C9 -2.78 2.16 1.74; H10 -2.11 2.99 1.49; Mo(s) 1.61 -1.74 -1.39; Mo(s) -0.44 0.11 -1.57; Mo(s) 0.56 2.52 -0.69; Mo(s) 2.56 0.64 -0.65; Mo(s) -2.41 -0.73 0.03; Mo(s) -0.41 -2.52 0.05; Mo(s) -4.32 1.22 0.25"}}, "run_times": ["a search for a fragment's poses with the learned potential PET-MAD (76 atoms): 574 s on 16 vCPUs (Intel Xeon).", "a search for a step's saddles with the learned potential PET-MAD (76 atoms): 2,541 s on 16 vCPUs (Intel Xeon).", "rev-vdW-DF2 search for a saddle and its ends in our DFT code, with the learned potential PET-MAD choosing the steps (76 atoms): 1,281 s on 16 vCPUs (Intel Xeon).", "rev-vdW-DF2 relaxation of a slab in our DFT code (66 atoms): 29 s on 16 vCPUs (AMD EPYC).", "rev-vdW-DF2 single point on a slab in our DFT code, with a search for lower electronic states, 3 runs (66 to 76 atoms): 16 to 856 s each on 16 vCPUs (AMD EPYC, Intel Xeon).", "r²SCAN+rVV10 single point on a slab in our DFT code, with a search for lower electronic states, 2 runs (66 to 76 atoms): 117 to 178 s each on 16 vCPUs (AMD EPYC).", "optB88-vdW single point on a slab in our DFT code, with a search for lower electronic states, 2 runs (66 to 76 atoms): 36 to 51 s each on 16 vCPUs (AMD EPYC).", "RPBE single point on a slab in our DFT code, with a search for lower electronic states, 2 runs (66 to 76 atoms): 34 to 161 s each on 16 vCPUs (AMD EPYC, Intel Xeon).", "searches for saddles and their ends with a learned potential, and not DFT (76 atoms): 27 s on one shared H100.", "rev-vdW-DF2 force constants of an adsorbate by finite differences in our DFT code, 2 runs (76 atoms): 519 to 1,814 s each on 16 vCPUs (AMD EPYC, Intel Xeon)."]}